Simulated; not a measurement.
{"formula": "Sb2S3", "space_group": "Pnma", "property": "a dopant's or impurity's charge states, levels and formation energy", "of": {"defect": "interstitial F"}, "series": ["Guests between the atoms in Sb2S3 (Pnma)", "F between the atoms in different crystals"], "results": {"r²SCAN+rVV10": {"method": {"name": "r²SCAN+rVV10 supercell at one k-point, searched from several starting structures in PBEsol, corrected for its size, and set against HSE06's band edges, with the energies of the states that are stable or nearly so from a larger supercell of 120 atoms at four k-points", "program": "VASP 6.6.1 for the supercells and the alignment of the band edges, and our DFT code for the host's permittivities, gap in HSE06 and competing phases, with our own scripts for the search, the relaxations and the size correction", "known_error": "As it's run here, against 10 measured levels of interstitials (all in Si or Ge), this method was 0.08 eV off on average, or 7% of the gap (18% at worst), where guessing mid-gap is 27% off. Any that it didn't find in the gap (2) count as at its edge. That passed our mark. The tests of the method as it's run here weren't blind: the calculation, and our rules for which values count, were refined after results on those cases had been seen, though nothing was fitted to them. Formation energies were checked only for 8 interstitial 3d metals in Si, and were 0.43 eV (16%) from measured ones on average, and mostly too low.", "formation_energies": "They are VASP's, all raised by 0.07 eV, which is our DFT code's difference from it on single points at a charge of −1, each with its own elements. That is because VASP's PAW files here are lighter."}, "values": {"host_band_gap_in_HSE06_eV": 1.83, "stable_charges": [5, 3, 1, -1], "transition_levels": [{"charges": "+5/+3", "above_valence_band_eV": 0.42, "below_conduction_band_eV": 1.41}, {"charges": "+3/+1", "above_valence_band_eV": 0.51, "below_conduction_band_eV": 1.32}, {"charges": "+1/-1", "above_valence_band_eV": 0.52, "below_conduction_band_eV": 1.31}], "formation_energy_with_fermi_level_at_valence_band_top_eV": {"+5": -1.54, "+4": -0.77, "+3": -0.71, "+2": 0.02, "+1": 0.31, "-1": 1.34}, "formation_energy_with_fermi_level_in_mid_gap_eV": 0.43, "growth_for_these_energies": {"favours_the_defect": "most", "chemical_potentials_from_elements_at_0_K_eV": {"F": -3.09}, "in_equilibrium_with": ["elemental S", "solid SbF₃ from the Materials Project"]}}, "bader_charges": {"method": "Bader's partition of r²SCAN+rVV10's density in our DFT code, on VASP's structures and spins, in units of e. They are usually much smaller than formal charges.", "by_the_cell's_charge": {"+5": {"guest": -0.76, "nearest_neighbours": [{"element": "Sb", "count": 1, "mean_charge": 1.61, "in_the_perfect_crystal": 1.29}]}, "+3": {"guest": -0.78, "nearest_neighbours": [{"element": "Sb", "count": 1, "mean_charge": 1.58, "in_the_perfect_crystal": 1.29}]}, "+1": {"guest": -0.76, "nearest_neighbours": [{"element": "Sb", "count": 1, "mean_charge": 1.53, "in_the_perfect_crystal": 1.28}]}, "−1": {"guest": -0.8, "nearest_neighbours": [{"element": "Sb", "count": 3, "mean_charge": 1.38, "in_the_perfect_crystal": 1.28}, {"element": "S", "count": 2, "mean_charge": -0.84, "in_the_perfect_crystal": -0.86}]}}}, "second_code": {"method": "Our DFT code repeated the stable states in r²SCAN+rVV10 as single points on VASP's structures and spins, with its own PAW files and its own energies of the elements. It then searched each for a lower electronic state, with the spin free and the atoms held. The structures, the band edges, any change in a larger supercell and any hydrogen-like estimate are taken from the first calculation, so those aren't checked.", "levels_above_valence_band": {"(+5/+3)": {"VASP_eV": 0.42, "dft_eV": 0.43, "difference_as_percent_of_the_gap": 0.7}, "(+3/+1)": {"VASP_eV": 0.51, "dft_eV": 0.52, "difference_as_percent_of_the_gap": 0.6}, "(+1/−1)": {"VASP_eV": 0.52, "dft_eV": 0.51, "difference_as_percent_of_the_gap": -0.6}}, "formation_energy_from_the_elements_in_mid_gap": {"VASP_eV": -2.74, "dft_eV": -2.66, "difference_as_percent": 2.7}, "search_by_charge": {"+5": "It found no state more than 0.05 eV lower.", "+3": "It found no state more than 0.05 eV lower.", "+1": "It found no state more than 0.05 eV lower.", "−1": "It found no state more than 0.05 eV lower."}}}, "HSE06": {"method": {"name": "HSE06 supercell at one k-point, with the atoms relaxed from where r²SCAN+rVV10 left them after a search in PBEsol, and corrected for its size, with r²SCAN+rVV10's changes of energy in a larger supercell of 120 atoms at four k-points", "program": "Our DFT code, after the semilocal runs in VASP 6.6.1, with our own scripts for the search, the relaxations and the size correction", "known_error": "As it's run here, against 9 measured levels of interstitials (all in Si or Ge), this method was 0.13 eV off on average, or 12% of the gap (28% at worst), where guessing mid-gap is 26% off. Any that it didn't find in the gap (2) count as at its edge. That missed our pass mark, since it lacked over a fifth of the levels. It gave no value for 1 more. The tests of the method as it's run here weren't blind: the calculation, and our rules for which values count, were refined after results on those cases had been seen, though nothing was fitted to them."}, "values": {"host_band_gap_eV": 1.84, "stable_charges": [5, 3, 1, -1], "transition_levels": [{"charges": "+5/+3", "above_valence_band_eV": 0.49, "below_conduction_band_eV": 1.34}, {"charges": "+3/+1", "above_valence_band_eV": 0.51, "below_conduction_band_eV": 1.32}, {"charges": "+1/-1", "above_valence_band_eV": 0.66, "below_conduction_band_eV": 1.17}]}}, "DD-RSH-CAM": {"method": {"name": "DD-RSH-CAM supercell at one k-point, with the atoms relaxed from where r²SCAN+rVV10 left them after a search in PBEsol, and corrected for its size, with r²SCAN+rVV10's changes of energy in a larger supercell of 120 atoms at four k-points", "program": "Our DFT code, after the semilocal runs in VASP 6.6.1, with our own scripts for the search, the relaxations and the size correction", "known_error": "As it's run here, against 9 measured levels of interstitials (all in Si or Ge), this method was 0.23 eV off on average, or 20% of the gap (54% at worst), and mostly too high, where guessing mid-gap is 26% off. Any that it didn't find in the gap (2) count as at its edge. That missed our pass mark, since it lacked over a fifth of the levels. It gave no value for 1 more. The tests of the method as it's run here weren't blind: the calculation, and our rules for which values count, were refined after results on those cases had been seen, though nothing was fitted to them."}, "values": {"host_band_gap_eV": 1.81, "stable_charges": [5, 1, -1], "further_charges_may_be_stable": true, "transition_levels": [{"charges": "+5/+1", "above_valence_band_eV": 0.5, "below_conduction_band_eV": 1.31}, {"charges": "+1/-1", "above_valence_band_eV": 0.68, "below_conduction_band_eV": 1.14}]}}}, "agreement": "The functionals r²SCAN+rVV10, HSE06 and DD-RSH-CAM agree that this defect can turn positive (a donor level) or negative (an acceptor level), but not on its charges: in r²SCAN+rVV10 and HSE06 it is stable at a charge of +5, +3, +1 and −1; in DD-RSH-CAM at +5, +1 and −1. A level counts here however deep it is, and needn't dope the crystal. Further charges may be stable in DD-RSH-CAM. Of the levels that can be compared, (+1/−1) differs most: r²SCAN+rVV10, HSE06 and DD-RSH-CAM put it 28%, 36% and 38% of the way up their gaps, and differ by 10% of the gap. These results aren't independent: the hybrids start from r²SCAN+rVV10's structures and spins, or from each other's, and try no other charge, and r²SCAN+rVV10 takes HSE06's band edges.", "formation_energy_from_the_elements_in_mid_gap": {"about": "The guest comes from its element at 0 K, and any atom that it replaces returns to its own, so no compound limits their chemical potentials. The Fermi level is in the middle of HSE06's gap, and each method has its own lowest charge there. The elements have r²SCAN's structures and magnetic orders in each method, but for weak moments and moves worth under 0.05 eV, and any change that r²SCAN found in a larger supercell is added in each. Unless it's noted otherwise, the r²SCAN and rev-vdW-DF2 values are VASP's, shifted by our DFT code's difference from it on single points in r²SCAN. The HSE06 value comes from the same code and supercells as its levels, with no dispersion forces. The rev-vdW-DF2 value comes from single points in VASP on r²SCAN's structures and spins, at each charge within 0.5 eV of the lowest in r²SCAN. HSE06's and rev-vdW-DF2's formation energies haven't been checked against measurements.", "r²SCAN+rVV10": {"program": "VASP, shifted towards our DFT code", "charge": -1, "energy_eV": -2.66}, "HSE06": {"program": "our DFT code", "charge": -1, "energy_eV": -2.24, "by_charge_with_fermi_level_at_valence_band_top_eV": {"+5": -4.66, "+3": -3.67, "+1": -2.65, "−1": -1.32}}, "rev-vdW-DF2": {"program": "VASP, shifted towards our DFT code", "charge": -1, "energy_eV": -2.63}, "agreement": {"on_the_sign": "they agree", "spread_eV": 0.42, "spread_as_percent_of_the_mean_size": 17}}, "explaining_quantities": {"about": "These are for the first supercell, and the charges that came out stable, except those whose energy is only an estimate. Each functional relaxes from the last one's structure, and stops once it's predicted to gain under 8 meV more (16 in r²SCAN, after its first step), so distances may be a few hundredths of an Å off its own minimum, or still the last one's. One k-point can split bonds that should be equal, by as much as 6% for a soft centre in a narrow gap, and so a splitting of that size doesn't show a real distortion. A guest's move off its site may be false too. Orbitals are Kohn–Sham ones at the supercell's one k-point, which misses the band edges, and count from that functional's own valence-band top with no correction for the cell's charge, so they aren't transition levels. The nearest atoms needn't all be bonded.", "host_band_edges_on_r²SCAN+rVV10's_structure_with_the_mean_potentials_aligned": {"r²SCAN+rVV10": {"valence_band_top_eV": 0.0, "conduction_band_bottom_eV": 1.45}, "HSE06": {"valence_band_top_eV": -0.23, "conduction_band_bottom_eV": 1.6}}, "host_static_permittivity_in_r²SCAN_principal_values": [11.1, 76.5, 126.2], "r²SCAN+rVV10": {"moments_and_shares": "within VASP's atomic spheres", "by_charge": {"+5": {"nearest_atoms_Å": {"Sb": [1.99, 2.95, 3.04], "S": [3.1]}, "largest_move_of_a_host_atom_Å": 3.59, "the_cell's_moment_μB": 0, "highest_filled_orbital": {"eV": -0.19, "percent_on_the_guest": 0}, "lowest_empty_orbital": {"eV": 0.73, "percent_on_the_guest": 0}}, "+3": {"nearest_atoms_Å": {"Sb": [2.01, 2.91, 3.09], "S": [2.88]}, "largest_move_of_a_host_atom_Å": 2.25, "the_cell's_moment_μB": 0, "highest_filled_orbital": {"eV": 0.01, "percent_on_the_guest": 0}, "lowest_empty_orbital": {"eV": 1.44, "percent_on_the_guest": 0}}, "+1": {"nearest_atoms_Å": {"Sb": [2.01, 2.74], "S": [2.54, 2.95]}, "largest_move_of_a_host_atom_Å": 1.61, "the_cell's_moment_μB": 0, "highest_filled_orbital": {"eV": -0.06, "percent_on_the_guest": 0}, "lowest_empty_orbital": {"eV": 1.73, "percent_on_the_guest": 0}}, "-1": {"no_atom_moved_in_this_functional": true, "nearest_atoms_Å": {"Sb": [2.42, 2.45, 2.48], "S": [2.87, 2.88, 2.95, 2.95, 2.99, 3.0]}, "largest_move_of_a_host_atom_Å": 0.37, "the_cell's_moment_μB": 0, "highest_filled_orbital": {"eV": -0.14, "percent_on_the_guest": 0}, "lowest_empty_orbital": {"eV": 1.75, "percent_on_the_guest": 0}}}}, "HSE06": {"moments_and_shares": "Hirshfeld's and Voronoi's, in our DFT code", "by_charge": {"+5": {"nearest_atoms_Å": {"Sb": [1.97, 3.08], "S": [3.11, 3.11]}, "largest_move_of_a_host_atom_Å": 3.62, "the_cell's_moment_μB": 0, "highest_filled_orbital": {"eV": -0.21, "percent_on_the_guest": 0}, "lowest_empty_orbital": {"eV": 1.25, "percent_on_the_guest": 0}}, "+3": {"nearest_atoms_Å": {"Sb": [1.98, 2.94, 3.1], "S": [2.91]}, "largest_move_of_a_host_atom_Å": 2.28, "the_cell's_moment_μB": 0, "highest_filled_orbital": {"eV": -0.05, "percent_on_the_guest": 0}, "lowest_empty_orbital": {"eV": 1.98, "percent_on_the_guest": 1}}, "+1": {"nearest_atoms_Å": {"Sb": [1.97, 2.78], "S": [2.59, 2.95]}, "largest_move_of_a_host_atom_Å": 1.66, "the_cell's_moment_μB": 0, "highest_filled_orbital": {"eV": -0.11, "percent_on_the_guest": 0}, "lowest_empty_orbital": {"eV": 2.19, "percent_on_the_guest": 0}}, "-1": {"nearest_atoms_Å": {"Sb": [2.43, 2.47, 2.5], "S": [2.88, 2.89, 2.94, 2.95, 2.98, 3.02]}, "largest_move_of_a_host_atom_Å": 0.36, "the_cell's_moment_μB": 0, "highest_filled_orbital": {"eV": -0.21, "percent_on_the_guest": 0}, "lowest_empty_orbital": {"eV": 2.18, "percent_on_the_guest": 0}}}}, "DD-RSH-CAM": {"moments_and_shares": "Hirshfeld's and Voronoi's, in our DFT code", "by_charge": {"+5": {"nearest_atoms_Å": {"Sb": [1.93, 3.09], "S": [3.09, 3.09]}, "largest_move_of_a_host_atom_Å": 3.63, "the_cell's_moment_μB": 0, "highest_filled_orbital": {"eV": -0.22, "percent_on_the_guest": 0}, "lowest_empty_orbital": {"eV": 1.27, "percent_on_the_guest": 0}}, "+1": {"nearest_atoms_Å": {"Sb": [1.94, 2.78], "S": [2.58, 2.94]}, "largest_move_of_a_host_atom_Å": 1.64, "the_cell's_moment_μB": 0, "highest_filled_orbital": {"eV": -0.12, "percent_on_the_guest": 0}, "lowest_empty_orbital": {"eV": 2.16, "percent_on_the_guest": 0}}, "-1": {"nearest_atoms_Å": {"Sb": [2.42, 2.46, 2.49], "S": [2.88, 2.89, 2.94, 2.95, 2.98, 3.02]}, "largest_move_of_a_host_atom_Å": 0.37, "the_cell's_moment_μB": 0, "highest_filled_orbital": {"eV": -0.21, "percent_on_the_guest": 0}, "lowest_empty_orbital": {"eV": 2.16, "percent_on_the_guest": 0}}}}}, "structure": {"host": {"relaxed_in": "r²SCAN+rVV10", "relaxed_by": "our DFT code", "cell": {"a": 11.467, "b": 3.841, "c": 11.223}, "sites": [["Sb", "4c", 0.029, 0.25, 0.1735], ["Sb", "4c", 0.3524, 0.25, 0.9652], ["S", "4c", 0.0497, 0.25, 0.6223], ["S", "4c", 0.2047, 0.25, 0.3092], ["S", "4c", 0.3759, 0.25, 0.561]], "starting_structure": "a calculated one from the Materials Project"}, "defect_in_r²SCAN+rVV10": {"supercell_vectors_Å": [[0.0, 0.0, -11.223], [0.0, -11.467, 0.0], [-11.522, 0.0, 0.0]], "the_16_nearest_atoms_from_the_guest_by_charge_Å": {"+5": [["Sb", 0.17, 1.77, 0.89], ["Sb", -1.86, -1.73, 1.51], ["Sb", 1.99, -1.74, 1.51], ["S", -1.84, 0.56, 2.43], ["S", 1.94, 0.57, 2.42], ["S", 1.92, 2.29, -1.04], ["S", -1.73, 2.47, -1.02], ["Sb", 1.86, 0.3, -2.69], ["Sb", -1.89, 0.11, -3.17], ["S", -3.81, -0.67, -0.35], ["S", 3.91, -0.62, -0.32], ["S", 0.05, -2.36, 3.26], ["S", 0.01, 1.52, -3.94], ["Sb", 3.88, 1.73, 0.52], ["Sb", -3.94, 1.48, 0.8], ["S", -1.79, -3.07, -2.61]], "+3": [["Sb", 0.0, 1.88, 0.7], ["S", 0.67, -2.58, -1.1], ["Sb", -1.84, -1.6, 1.58], ["Sb", 2.04, -1.63, 1.64], ["S", -1.86, 0.7, 2.42], ["S", 1.94, 0.69, 2.44], ["S", -1.85, 2.36, -1.09], ["S", 1.91, 2.32, -1.09], ["Sb", -1.85, 0.36, -2.68], ["Sb", 1.9, 0.37, -2.71], ["S", -3.82, -0.52, -0.37], ["S", 3.87, -0.56, -0.33], ["S", 0.03, -2.3, 3.28], ["S", 0.08, -4.17, 0.07], ["S", 0.02, 1.53, -3.96], ["Sb", -3.84, 1.76, 0.63]], "+1": [["Sb", -1.01, 1.4, -1.03], ["S", 1.87, 1.53, 0.79], ["Sb", -1.2, -2.14, 1.22], ["S", -1.04, -0.43, -2.72], ["S", -3.01, 0.49, 0.13], ["S", 0.72, -1.36, 2.93], ["S", 0.7, -3.23, -0.57], ["Sb", 2.64, -2.01, 1.21], ["S", 2.76, -0.27, -2.59], ["S", -1.1, 3.29, 1.56], ["Sb", 3.15, 1.88, -1.41], ["Sb", 0.63, 2.26, 3.16], ["S", 0.9, 2.61, -3.45], ["Sb", 0.96, 0.32, -4.4], ["S", -3.12, -3.22, -0.59], ["S", -3.13, -1.41, 2.95]], "-1": [["Sb", 1.8, 1.57, 0.39], ["Sb", 0.0, -2.35, -0.71], ["Sb", -1.87, 1.57, 0.4], ["S", -1.97, 0.08, -2.09], ["S", 1.99, 0.09, -2.08], ["S", 1.99, -1.98, 0.89], ["S", -2.01, -1.98, 0.89], ["S", -0.04, 2.91, -0.7], ["S", 0.0, 0.86, 2.87], ["Sb", 0.0, 1.13, -3.4], ["S", 0.01, -2.92, 3.57], ["S", 1.91, 3.7, 2.04], ["S", -1.94, 3.7, 2.04], ["Sb", 3.84, -2.64, -0.97], ["Sb", -3.85, -2.64, -0.98], ["S", -0.01, -4.78, 0.06]]}}}, "notes": {"on all the methods": ["Charges from +5 to −1 were calculated, in a supercell of 60 atoms whose images lie 11.2 Å apart. There, at one mean-value k-point, away from Γ, VASP relaxed 221 defect structures with PBEsol, and then, with r²SCAN+rVV10, the best at each charge that the defect held. A relaxation stops, often at its first step in the second functional, once it is predicted to gain under 4 meV more in the first or 8 meV in the second (16 after its first step), and that gain is counted. One that runs out of steps may have up to 50 meV left. The size correction (after Kumagai and Oba) uses a static permittivity of 11 to 126 by axis. Of the structures in PBEsol, 144 began from random places, at charges of +5, +4, +3, +2, +1 and −1, and 74 of these came to no usable end. An earlier best structure at each such charge was also relaxed further in PBEsol, towards a tolerance of 0.2 meV. Where PBEsol left other forms near the best there, the lowest few were relaxed in r²SCAN+rVV10 too. Last, ten in PBEsol began from the best structure of a nearby charge. That stage, with its finds carried to nearby charges, lowered the first supercell's own state by 0.37 eV at +5, 0.57 eV at +4 and 0.41 eV at +3. Since the first supercell's size can decide between close structures, eight more of them, at charges of +5, +4, +1 and −1, were relaxed in r²SCAN+rVV10 in a larger one too. No clearly lower state came of that.", "Only its likeliest places and some random ones were calculated, so a lower one may have been missed.", "A guest that takes a host atom's site, and leaves that atom between the others, can count as this defect too, but the search often misses such forms. The values aren't compared with those of the two as separate defects, which may cost less.", "Only the nearest neighbours are listed, so longer bonds may be left out.", "Every value leaves out spin–orbit coupling, which in r²SCAN+rVV10 narrows the host's gap by 0.06 eV (4%).", "The host was relaxed with its symmetry kept. On a coarser k-mesh that both codes took, VASP's gap with the supercell's PAW files differs from our DFT code's in HSE06 by −0.042 eV (−2.3%), and in DD-RSH-CAM by −0.082 eV (−4.5%). The conduction-band bottom is set by our DFT code's gap, so depths below it from VASP's cells would change by as much against VASP's own.", "DD-RSH-CAM's share of exact exchange comes from the electronic permittivity in r²SCAN, and wasn't made self-consistent. Fitted to the screening in the random-phase approximation on r²SCAN's bands, its inverse range is 1.24 Å⁻¹.", "The search can still miss a lower structure. In 91 settled defects of a random sample, twelve further random starting structures at each charge that they held lowered the least energy at some Fermi level by over 0.1 eV in 11, in r²SCAN's first supercell. The median of those falls was 0.4 eV (17% of the gap), and the largest 1.9 eV. Counting unstable charges too, 27 of 424 states fell by over 0.1 eV. This record's search had one more round than was tested there, and how often that still misses a structure wasn't measured.", "At a charge of +5 and +3, the search's last stage replaced its earlier state, for a gain of under 0.5 eV. That earlier state could still be the lower in a larger supercell or a hybrid.", "To scale any error here, 0.1 eV is 5.5% of this crystal's gap in HSE06. The tests and other runs of ours that the methods' notes cite mostly used earlier builds of the programs."], "on r²SCAN+rVV10": ["Aligned by the mean electrostatic potential, HSE06's valence-band top lies 0.23 eV below r²SCAN+rVV10's, and its conduction-band bottom 0.15 eV above r²SCAN+rVV10's, whose gap is 1.45 eV with the supercell's settings. Unless it is said below, a deep level stays put while those edges move, so its depth changes by that edge's shift.", "With r²SCAN+rVV10, VASP also relaxed the states that are stable or nearly so in a larger supercell, of 120 atoms whose images lie 16.0 Å apart, and corrected them likewise. That changed their energies by +0.62 eV at +5, +0.66 eV at +4, +0.34 eV at +3, −0.16 eV at +2, −0.06 eV at +1, +0.01 eV at 0 and +0.01 eV at −1. In that cell they and the perfect crystal were last relaxed with four k-points in place of one, which by itself changed their energies by up to 0.02 eV, except that a state with a trapped or a widely spread carrier kept one, and takes that change from a state without it. The results include those changes, while the structures are the first cell's. Any other charge takes the change of the nearest one that was repeated. Counting from the valence-band top, the first cell alone gave (+5/+3) at 0.56 eV; (+3/−1) at 0.59 eV. A still larger cell might move (+5/+3) and (+3/+1) by up to as much again, either way.", "The level (+5/+3) takes more than one electron at once (negative U), and there the charge +4 lies 0.35 eV higher. The level (+3/+1) takes more than one electron at once (negative U), and there the charge +2 lies 0.22 eV higher. The level (+1/−1) takes more than one electron at once (negative U), and there the charge 0 lies 0.51 eV higher by a hydrogen-like estimate.", "At a charge of −1, it has 3 Sb at 2.42 to 2.48 Å and 2 S at 2.88 Å. At a charge of +1, it has 1 Sb at 2.01 Å, and one S atom has moved 1.6 Å away from it, and two S have formed a bond of 2.07 Å. At a charge of +3, it has 1 Sb at 2.01 Å, and one S atom has moved 2.2 Å away from it, and two S have formed a bond of 2.06 Å. At a charge of +5, it has 1 Sb at 1.99 Å, and one S atom has moved 3.6 Å away from it, and two S have formed a bond of 2.02 Å.", "From its element at 0 K, whatever else that would form, it costs 3.09 eV less.", "At a charge of +5 and +3 at least one starting structure didn't settle, or moved atoms too far out for this cell, and is left out. At a charge of +5 the correction for the cell's size is −0.4 eV. It takes the charge as a point, and hasn't been tested here at so high a charge, so what rests on that state is less sure than usual.", "F₂ is taken as no richer than at 1000 K and 1 bar, and all else is at 0 K. With the Fermi level less than 0.31 eV above the valence-band top, or less than 0.49 eV below the conduction-band bottom, its energy is below zero, so it would form until it had pushed the Fermi level back.", "The chemical potentials rest on energies at 0 K in r²SCAN+rVV10, by our DFT code, of the elements, the host and any competing phases, each relaxed within its symmetry and searched for lower magnetic states in small cells. Those phases were picked from lists of known and predicted crystals by earlier calculations and learned potentials' estimates, so one may have been missed. Unmeasured cells that seem to be only the host with a little of the guest weren't counted.", "At a charge of +5 and +3 it has in effect taken one S's site in the first supercell, so the atom without a site is the host's."], "on HSE06": ["Our DFT code then relaxed the perfect cell and seven of the defect's structures in HSE06, on the same lattice but without dispersion forces. The perfect cell's atoms moved by up to 0.03 Å, which gained 0.14 eV, and the defect's structures were given the same moves beforehand. The valence-band top and the gap of 1.84 eV are HSE06's by our DFT code for the crystal's own cell, whose atoms were relaxed likewise, but on a k-mesh and with its symmetry kept. That widened the gap by 0.01 eV.", "At each structure's end our DFT code searched for a lower electronic state, with the net spin free. The atoms were held in that search, so it can miss a state that is lower only once they have moved. For the states that count it found none more than 0.03 eV lower.", "With r²SCAN+rVV10, VASP also relaxed the states that are stable or nearly so in a larger supercell, of 120 atoms whose images lie 16.0 Å apart, and corrected them likewise. That changed their energies by +0.62 eV at +5, +0.66 eV at +4, +0.34 eV at +3, −0.16 eV at +2, −0.06 eV at +1, +0.01 eV at 0 and +0.01 eV at −1. In that cell they and the perfect crystal were last relaxed with four k-points in place of one, which by itself changed their energies by up to 0.02 eV, except that a state with a trapped or a widely spread carrier kept one, and takes that change from a state without it. HSE06 wasn't run in that cell, and its energies at those charges are given the same changes. A still larger cell might move a level by up to as much again, either way. Any other charge takes the change of the nearest one that was repeated.", "As the Fermi level rises through the gap, the defect's charge goes from +5 to +3, then +1, then −1. (+5/+3) lies 0.49 eV above the valence-band top and 1.34 eV below the conduction-band bottom. It takes more than one electron at once (negative U), and there the charge +4 lies 0.37 eV higher. (+3/+1) lies 0.51 eV above the valence-band top and 1.32 eV below the conduction-band bottom. It takes more than one electron at once (negative U), and there the charge +2 lies 0.12 eV higher. (+1/−1) lies 0.66 eV above the valence-band top and 1.17 eV below the conduction-band bottom. It takes more than one electron at once (negative U), and there the charge 0 lies 0.66 eV higher by a hydrogen-like estimate.", "Counting from the valence-band top, the study from r²SCAN+rVV10's energies, in HSE06's gap of 1.83 eV on r²SCAN's structure, has (+5/+3) at 0.42 eV; (+3/+1) at 0.51 eV; (+1/−1) at 0.52 eV.", "At a charge of −1, it has 3 Sb at 2.43 to 2.50 Å and 4 S at 2.88 to 2.95 Å. At a charge of +1, it has 1 Sb at 1.97 Å, and one S atom has moved 1.7 Å away from it, and two S have formed a bond of 2.06 Å. At a charge of +3, it has 1 Sb at 1.98 Å, and one S atom has moved 2.3 Å away from it, and two S have formed a bond of 2.05 Å. At a charge of +5, it has 1 Sb at 1.97 Å, and one S atom has moved 3.6 Å away from it, and two S have formed a bond of 2.02 Å.", "The defect's own relaxation in HSE06 gained 0.11 eV at +5, 0.07 eV at +4, 0.08 eV at +3, 0.06 eV at +2, 0.06 eV at +1, 0.05 eV at 0 and 0.01 eV at −1.", "At a charge of +5 and +3 at least one starting structure didn't settle, or moved atoms too far out for this cell, and is left out. At a charge of +5 the correction for the cell's size is −0.8 eV. It takes the charge as a point, and hasn't been tested here at so high a charge, so what rests on that state is less sure than usual.", "At a charge of +5 and +3 it has in effect taken one S's site in the first supercell, so the atom without a site is the host's."], "on DD-RSH-CAM": ["Our DFT code then relaxed the perfect cell and seven of the defect's structures in DD-RSH-CAM, on the same lattice but without dispersion forces. The perfect cell's atoms moved by up to 0.03 Å, which gained 0.10 eV, and the defect's structures were given the same moves beforehand. The valence-band top and the gap of 1.81 eV are DD-RSH-CAM's by our DFT code for the crystal's own cell, whose atoms were relaxed likewise, but on a k-mesh and with its symmetry kept. That widened the gap by 0.01 eV. DD-RSH-CAM's share of exact exchange falls from 100% at short range to 9% at long range, which is the inverse of the crystal's electronic permittivity, and is half way between at 0.4 Å.", "At each structure's end our DFT code searched for a lower electronic state, with the net spin free. The atoms were held in that search, so it can miss a state that is lower only once they have moved. For the states that count it found none more than 0.03 eV lower.", "With r²SCAN+rVV10, VASP also relaxed the states that are stable or nearly so in a larger supercell, of 120 atoms whose images lie 16.0 Å apart, and corrected them likewise. That changed their energies by +0.62 eV at +5, +0.66 eV at +4, +0.34 eV at +3, −0.16 eV at +2, −0.06 eV at +1, +0.01 eV at 0 and +0.01 eV at −1. In that cell they and the perfect crystal were last relaxed with four k-points in place of one, which by itself changed their energies by up to 0.02 eV, except that a state with a trapped or a widely spread carrier kept one, and takes that change from a state without it. DD-RSH-CAM wasn't run in that cell, and its energies at those charges are given the same changes. A still larger cell might move a level by up to as much again, either way. Any other charge takes the change of the nearest one that was repeated.", "As the Fermi level rises through the gap, the defect's charge goes from +5 to +1, then −1. (+5/+1) lies 0.50 eV above the valence-band top and 1.31 eV below the conduction-band bottom. It takes more than one electron at once (negative U), and there the charge +4 lies 0.35 eV higher, +3 lies 0.01 eV higher and +2 lies 0.09 eV higher. (+1/−1) lies 0.68 eV above the valence-band top and 1.14 eV below the conduction-band bottom. It takes more than one electron at once (negative U), and there the charge 0 lies 0.67 eV higher by a hydrogen-like estimate.", "Counting from the valence-band top, the study from r²SCAN+rVV10's energies, in HSE06's gap of 1.8 eV, has (+5/+3) at 0.42 eV; (+3/+1) at 0.51 eV; (+1/−1) at 0.52 eV. That puts (+5/+3) 1.41 eV, (+3/+1) 1.32 eV and (+1/−1) 1.31 eV below HSE06's conduction-band bottom.", "At a charge of −1, it has 3 Sb at 2.42 to 2.49 Å and 4 S at 2.88 to 2.95 Å. At a charge of +1, it has 1 Sb at 1.94 Å, and one S atom has moved 1.6 Å away from it, and two S have formed a bond of 2.06 Å. At a charge of +5, it has 1 Sb at 1.93 Å, and one S atom has moved 3.6 Å away from it, and two S have formed a bond of 2.02 Å.", "At a charge of +3 it can rearrange, but the best such structure that was found misses being stable by 0.01 eV where it comes nearest: it has 1 Sb at 1.95 Å, and one S atom has moved 2.3 Å away from it, and two S have formed a bond of 2.04 Å.", "The defect's own relaxation in DD-RSH-CAM gained 0.10 eV at +5, 0.07 eV at +4, 0.07 eV at +3, 0.06 eV at +2, 0.06 eV at +1, 0.04 eV at 0 and 0.01 eV at −1.", "At a charge of +5 and +3 at least one starting structure didn't settle, or moved atoms too far out for this cell, and is left out. At a charge of +5 the correction for the cell's size is −0.8 eV. It takes the charge as a point, and hasn't been tested here at so high a charge, so what rests on that state is less sure than usual.", "At a charge of +5 it has pushed one S so far that it may have taken that atom's site, and left that atom as the interstitial. The two may then cost less apart."]}, "run_times": ["HSE06 single point, with a search for lower states, in our DFT code (60 atoms): 1,163 s on 8 vCPUs (Intel Xeon).", "HSE06 relaxation, with a search for lower states, in our DFT code, 9 runs (60 to 61 atoms): 589 to 2,310 s each on 8 vCPUs (AMD EPYC, Intel Xeon).", "HSE06 band edges of the host in our DFT code, 2 runs (20 atoms): 57 to 107 s each on 16 vCPUs (AMD EPYC).", "HSE06 relaxation of the host's own cell in our DFT code (20 atoms): 162 s on 8 vCPUs (Intel Xeon).", "DD-RSH-CAM single point, with a search for lower states, in our DFT code (60 atoms): 615 s on 8 vCPUs (AMD EPYC).", "DD-RSH-CAM relaxation, with a search for lower states, in our DFT code, 9 runs (60 to 61 atoms): 818 to 2,927 s each on 8 vCPUs (AMD EPYC, Intel Xeon).", "DD-RSH-CAM band edges of the host in our DFT code, 2 runs (20 atoms): 164 to 264 s each on 16 vCPUs (Intel Xeon).", "DD-RSH-CAM relaxation of the host's own cell in our DFT code (20 atoms): 129 s on 8 vCPUs (AMD EPYC).", "HSE06 single point of a reference in our DFT code (2 atoms): 5 s on 8 vCPUs (AMD EPYC).", "r²SCAN+rVV10 single point, with a search for lower states, in our DFT code, 5 runs (60 to 61 atoms): 63 to 188 s each on 8 vCPUs (AMD EPYC, Intel Xeon).", "r²SCAN+rVV10 single point of a reference in our DFT code (2 atoms): 4 s on 8 vCPUs (AMD EPYC)."]}